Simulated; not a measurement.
{"formula": "Nd2Tc2O7", "space_group": "Fd-3m", "property": "relaxed structure and formation energy", "method": {"name": "r²SCAN", "program": "our DFT code", "known_error": "On compounds of trivalent lanthanides with 4f in the core in our tests, it missed measured volumes by 1.5% and five formation enthalpies by 0.1 eV per atom on average. Its competing phases and elements may have used one too. Put on one zero, their energies agreed within 0.13 meV per atom in nine of ten, but about one magnetic run in fifty ended in another state."}, "notes": ["A learned potential took the relaxation's first steps, and DFT finished it. No distortion of lower symmetry was looked for, except any that an order of spins or orbitals brings, so the crystal may be unstable against one.", "The hull is built from a list of measured and predicted phases of these elements, in the same method. Most of those were relaxed by a learned potential and then loosely by DFT, which in a few left the potential's cell as it was.", "The density takes Tc's mass number as 98.", "A label such as O1 counts that element's sites, in the structure's order.", "The formation energy is relative to double hcp Nd, hcp Tc and O₂ molecules.", "Our list of phases has no other structure of this formula, so none was compared.", "Nd is calculated as trivalent, with its 4f electrons held in the core, so their moment and levels are left out. Its PAW file is pslibrary's, regenerated with an added f projector that was set by agreement with VASP.", "Holding 4f in the core leaves false steps in formation energy from one lanthanide to the next. In our tests against measurement, and relative to La₂O₃, the sesquioxides in plain r²SCAN are bound too weakly by 0.4 eV for each Pr, 0.25 for Nd and 0.1 for Sm, and too strongly by up to 0.1 for Tb to Er and 0.2 for Tm. Gd's and Lu's, with 4f in the valence, are 0.15 and 0.2 too weak on that scale. The steps are smaller in alloys. The energy above the hull mostly cancels these steps. A frozen 4f shell overstates the lanthanides' contraction. In our r²SCAN tests against measured cells, insulators' volumes were typically 2% too large with Pr or Nd and 1 to 2% too small with Dy to Tm, against 0.5% too large with Y, La or Lu.", "Technetium has no stable isotope, so this crystal is radioactive.", "Its gap is called direct or indirect in the zone of the magnetic cell, which is twice as large as the crystal's primitive cell and folds its bands.", "r²SCAN can choose the wrong magnetic order, or give one to a crystal that really has none."], "caution": "Some of these results are doubtful; see the notes after them.", "structure": {"origin_choice": 2, "cell": {"a": 10.449}, "sites": [["Nd", "16c", 0, 0, 0], ["Tc", "16d", 0.5, 0.5, 0.5], ["O", "8a", 0.125, 0.125, 0.125], ["O", "48f", 0.42, 0.125, 0.125]], "relaxed_in": "r²SCAN", "before_relaxation": {"source": "a calculated one from the Materials Project", "space_group": "Fd-3m", "origin_choice": 2, "cell": {"a": 10.452}, "sites": [["Nd", "16c", 0, 0, 0], ["Tc", "16d", 0.5, 0.5, 0.5], ["O", "8a", 0.125, 0.125, 0.125], ["O", "48f", 0.4189, 0.125, 0.125]]}}, "values": {"formation_energy_eV_per_atom": -2.657, "energy_above_hull_meV_per_atom": 0, "band_gap_eV": 1.48, "gap_is_direct": false, "least_direct_gap_eV": 1.61, "density_g_per_cm3": 6.94, "volume_Å3_per_atom": 12.97, "magnetic_order_without_4f_moments": "antiferromagnetic", "kind_of_order_is_decided_in_this_method": true, "net_moment_without_4f_moments_μB_per_formula_unit": 0.0, "dimensions_of_bonding": 3, "is_polar": false, "nearest_neighbours_Å": {"Tc–O": 2.03, "Nd–O": 2.26}, "neighbours": {"Nd": "8 O (2 at 2.26 and 6 at 2.56 Å, the nearest two 180° apart)", "Tc": "6 O at 2.03 Å [TcO₆ octahedron, angles 83 to 97°]", "O1": "4 Nd at 2.26 Å", "O2": "2 Tc at 2.03 Å (131° apart) and 2 Nd at 2.56 Å"}, "shortest_distances_of_other_pairs_Å": {"Nd–Nd": 3.69, "Nd–Tc": 3.69, "Tc–Tc": 3.69}, "lowest_mixture_of_other_formulas": [{"formula": "Nd5Tc2O12", "space_group": "C2/m", "share_of_atoms": 0.691, "formation_energy_eV_per_atom": -3.042, "structure_is_from": "OQMD"}, {"formula": "TcO2", "space_group": "P2_1/c", "share_of_atoms": 0.3, "formation_energy_eV_per_atom": -1.667, "structure_is_from": "the Materials Project"}, {"formula": "Tc", "share_of_atoms": 0.009}], "energy_above_that_mixture_meV_per_atom": -55}, "notes_on_the_results": {"notes": ["Through its 8 O, Nd shares edges with 6 Nd and 6 Tc. Through its 6 O, Tc shares edges with 6 Nd, and corners with 6 Tc (Tc–O–Tc 131°).", "The relaxed crystal is itself among the listed phases, one from the Materials Project, and the Materials Project or the COD lists a sample in its space group.", "In its magnetic order, a distortion shifts atoms by up to 0.03 Å, which is averaged out in the structure that is given.", "Without a U, the gap in r²SCAN of a compound with moments on an open d shell can be several times too narrow."]}, "run_times": {"relaxation_and_ground_state": ["The learned potential PET-OMat, first guess at the structure, which DFT may not use (22 atoms): 12 s on 4 vCPUs (AMD EPYC).", "Our DFT code, r²SCAN single point, 7 runs (22 atoms): from 8 s (4×4×4 k-mesh, light settings) to 20 s (128 k-points, spin-polarised) on 4 vCPUs (AMD EPYC), summing to 1.8 min.", "Our DFT code, r²SCAN single point, 5 runs (44 atoms, spin-polarised): from 11 s (32 k-points, light settings) to 26 s (64 k-points) on 16 vCPUs (AMD EPYC), summing to 1.7 min.", "Our DFT code, r²SCAN relaxation, 4 runs (spin-polarised): from 11 s (22 atoms, 4×4×4 k-mesh, 5 steps) to 54 s (44 atoms, 36 k-points, 6 steps) on 16 vCPUs, summing to 1.9 min.", "Our DFT code, r²SCAN single point with band energies, 3 runs (44 atoms, 64 k-points, spin-polarised): from 32 s to 35 s (both of those: bands at 6 k-points) on 16 vCPUs (AMD EPYC), summing to 1.7 min.", "Together these used 92 vCPU-minutes."]}}